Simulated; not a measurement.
{"formula": "SbSI", "space_group": "Pnma", "property": "Mössbauer parameters", "of": {"nucleus": "121Sb"}, "method": {"name": "r²SCAN+rVV10", "program": "dft", "known_error": "In our tests its isomer shifts missed 16 measured ones by 0.5 mm/s on average, and its quadrupole couplings missed 83 measured ones of various elements, three of them Sb's, by 10% in the median."}, "notes": ["The parameters are for atoms at rest. Velocities are for the γ ray of 37.13 keV. The coupling is eQVzz, for the ground level's tabulated quadrupole moment Q of −543 mb (Stone, IAEA, INDC(NDS)-0833, 2021).", "The isomer shift is against InSb, from the density at the nucleus by a straight line that is fitted to the measured shifts of 16 sites. In our tests that line put InSb itself at +0.47 mm/s, and not at zero. How well it ranks similar crystals hasn't been tested.", "Spin–orbit coupling is left out, which can move the gradients at and beside Sb and I. In our tests it moved some heavy elements' by next to nothing, and Bi's in Bi₂Se₃ by over half.", "The remaining notes are on the crystal's structure and ground state.", "The gap in r²SCAN+rVV10 is typically 20 to 30% too narrow, by our tests.", "With spin–orbit coupling a gap in r²SCAN+rVV10 is usually too narrow, so it needn't be nearer the real one than the gap without."], "structure": {"cell": {"a": 10.133, "b": 4.073, "c": 9.502}, "sites": [["Sb", "4c", 0.1377, 0.25, 0.0814], ["S", "4c", 0.0247, 0.25, 0.8486], ["I", "4c", 0.1668, 0.25, 0.4488]], "relaxed_in": "r²SCAN+rVV10", "starting_structure": "a calculated one from the Materials Project"}, "values": {"sites": {"Sb": {"isomer_shift_mm_per_s": -6.88, "quadrupole_coupling_mm_per_s": 7.43, "Vzz_1e21_V_per_m2": -17.0, "asymmetry": 0.16, "Vzz_axis": "at 14° to its shortest bond (to S)"}}}, "ground_state": {"method": "r²SCAN+rVV10", "program": "dft", "energy_above_hull_meV_per_atom": 37, "magnetic_order": "none"}, "notes_on_the_results": {"notes": ["By Löwdin's projections, Sb's valence shell holds 1.91 s and 2.38 p electrons, of which the p orbital along the axis of Vzz holds 0.85 electrons, and the two across it 0.77 each on average. These counts move charge from anions to cations, so they compare only between sites with like neighbours, and to about 0.03 electron. In our tests an imbalance of under 0.2 electron followed the gradient poorly. In a few test crystals an s electron was worth about −19 mm/s of shift, and a p electron +1.", "The remaining notes are on the crystal's structure and ground state.", "The crystal lies 37 meV per atom above another structure of this formula, a measured one (COD 1537520) in space group Pnma too, whose strongest bonds, judged by their lengths, form chains."]}, "run_times": {"this_property": ["r²SCAN+rVV10 single point with electric field gradients (12 atoms, 108 k-points): 23 s on 4 vCPUs (AMD EPYC).", "r²SCAN+rVV10 single point (12 atoms, 108 k-points): 37 s on 4 vCPUs (AMD EPYC).", "Together these used 4.0 vCPU-minutes."]}}